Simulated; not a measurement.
{"step": "SiHCl2* → SiCl2* + H*", "face": "NiSi(010)", "about": "Part of a network of reactions for the thermal atomic layer deposition of NiSi on itself. The slab was cut from the crystal at rev-vdW-DF2's lattice (a = 5.156, b = 3.364, c = 5.600 Å), and is 6.7 Å thick, with its lowest 40% of atoms held and Ni and Si outermost. In rev-vdW-DF2 its surface energy is 16% above that of the lowest face that was tried, (111), at chemical potentials midway between those of the film's equilibria with its two neighbouring solids. In rev-vdW-DF2's tests of this slab with Cl, CO and an adatom, a finer k-mesh than the energies' moved an energy of adsorption by up to 0.01 eV (0.9%), a wider cell (where the site was the same) by 0.05 eV (3.9%), and more held layers by 0.03 eV (2.3%), where the percentages are of those energies' mean size. Large adsorbates in the wide cell also shift the top atoms sideways, by up to 0.5 Å, which those tests don't cover. ", "method": "Plane-wave PAW DFT in our DFT code. rev-vdW-DF2 made the structures and vibrations, from starts that learned potentials proposed, and r²SCAN+rVV10, optB88-vdW and RPBE are single points on those structures. optB88-vdW is close kin to rev-vdW-DF2, so their agreement shows little, and RPBE has no dispersion, so it binds large fragments too weakly. A star marks what is adsorbed. Each fragment is alone in its cell on a clean face, where a film that grows is crowded and rough. Energies are electronic, with no zero-point energy unless they say so. The slab is Ni40Si40, with its lowest 32 atoms held, in a cell of 1.16 nm² by 22.5 Å, with a dipole correction. Its k-mesh is 2×2 shifted for structures and 3×3 shifted for energies, which are extrapolated from a Gaussian smearing of 0.2 eV. Each energy had a search for lower electronic states. rev-vdW-DF2's also tested for a magnet, and the other methods have spin only where it found one. Wavenumbers are with the slab held still, so by the reduced mass the stretch of a bond to one of its atoms is too low, by up to about half where that atom is much the lighter. Reactants and products are each at their lowest found, and apart, from runs that aren't among those timed here. Atoms count as bonded within 1.22 times the sum of their covalent radii plus 0.1 Å, and hollows of different stacking aren't told apart.", "search": "The learned potential PET-MAD began 18 scans and 40 guesses with the bonds half made, and refined the lowest, which it also tried at 24 other places. Another learned potential climbed from 32 copies of the lowest tops. DFT tried 5 of the lowest paths, and a lower one may exist. Moves between sites and conformers are taken to be faster than the step. One calculator jumped between all these structures, which is the likely cause of any warning on its trajectory's energy.", "known_errors": ["Against 15 barriers of small molecules on Ru, Rh, Ir and NiAl, derived from measurements (three are those of functionals that match molecular beams, one of them RPBE), the mean absolute error was 0.41 eV (46% of the mean size) in rev-vdW-DF2, 0.50 (55%) in r²SCAN+rVV10, 0.35 (39%) in optB88-vdW and 0.16 (18%) in RPBE. On average rev-vdW-DF2 put the 7 from the gas 0.56 eV (77%) too low, the 5 splittings on the surface 0.29 eV (31%) too low and the 3 recombinations 0.28 eV (22%) too high. In rev-vdW-DF2, 29 differences between them of over 0.2 eV (0.87 on average) were 58% off, and 86% had the right sign. So rev-vdW-DF2 missed our pass mark (0.2 eV and 25%, with differences under 50% off and 85% right in sign). RPBE met it. Trends between faces are barely tested. No measured case had a halogen, a precursor or a large ligand, or was on Mo or a silicide.", "A random 162 steps were searched again on PET-MAD alone, about three times as hard and from another seed. In rev-vdW-DF2 its top was over 0.1 eV lower (about 14% of a typical barrier) in 24, and that much higher in 11. Only 10 of the lower ones were converged saddles that lead to the products, and those were at most 0.5 eV lower.", "As a test of the program alone, VASP made r²SCAN+rVV10 single points on the same structures for 1099 steps of smaller fragments without spin. Its barriers differed from our DFT code's by a mean 0.004 eV (0.6% of their mean size), and by at most 0.03."], "outcome": "The top is a saddle that was converged on DFT's forces, with a negative curvature along its mode. DFT relaxations from its two sides gave the structures before and after it. Those could stop at 0.05 eV/Å, so either may be a shelf and no true minimum.", "top_above_the_reactants_eV": {"rev-vdW-DF2": 0.47, "r²SCAN+rVV10": 0.47, "optB88-vdW": 0.48, "RPBE": 0.26, "range": "0.22 eV, 52% of their mean size (0.01 eV without RPBE)"}, "reaction_energy_eV": {"rev-vdW-DF2": -0.61, "r²SCAN+rVV10": -0.76, "optB88-vdW": -0.61, "RPBE": -0.8, "range": "0.19 eV, 27% of their mean size (0.15 eV without RPBE)", "signs": "agree"}, "rates": {"about": "By transition-state theory, at kT/h over the highest in free energy of the top and the two sides, with no tunnelling, diffusion or count of equivalent paths. Where two fragments meet, a constant is per site, and is to be multiplied by both coverages. The adsorbate's atoms vibrate harmonically on a rigid slab, with imaginary modes and those under 50 cm⁻¹ raised to that, which understates the entropy of what is loosely bound.", "°C": [200, 300, 400], "forward": {"rev-vdW-DF2_zero_point_change_to_the_top_eV": -0.06, "rev-vdW-DF2_prefactor_over_the_top_at_300_°C_per_s": "2.7e+13", "log10_rate_constant_per_s": {"rev-vdW-DF2": [9.1, 9.9, 10.4], "r²SCAN+rVV10": [9.0, 9.9, 10.4], "optB88-vdW": [9.0, 9.8, 10.4], "RPBE": [11.3, 11.7, 12.0], "range": [2.3, 1.9, 1.6], "range_without_RPBE": [0.1, 0.1, 0.0]}}, "backward": {"rev-vdW-DF2_zero_point_change_to_the_top_eV": -0.06, "rev-vdW-DF2_prefactor_over_the_top_at_300_°C_per_s": "1.8e+13", "log10_rate_constant_per_s": {"rev-vdW-DF2": [2.4, 4.3, 5.7], "r²SCAN+rVV10": [0.7, 3.0, 4.5], "optB88-vdW": [2.3, 4.2, 5.6], "RPBE": [2.6, 4.5, 5.8], "range": [1.9, 1.5, 1.3], "range_without_RPBE": [1.7, 1.3, 1.2]}}}, "in_rev-vdW-DF2": {"apart": {"SiHCl2*": "Cl to 1 Ni (×2); Si to 2 Si", "SiCl2*": "Cl to 1 Ni; Si to 2 Si", "H*": "H to 1 Si"}, "along_the_path": {"before": {"eV_against_the_top_on_the_structures_mesh": -0.34, "parting_Si2–H3_Å": 1.57, "bonded": "Si to 1 Si; Cl to 1 Ni"}, "top": {"eV_against_the_top_on_the_structures_mesh": 0.0, "parting_Si2–H3_Å": 2.17, "bonded": "Si to 2 Si; H to 1 Si"}, "after": {"eV_against_the_top_on_the_structures_mesh": -1.07, "parting_Si2–H3_Å": 3.99, "bonded": "Si to 2 Si; H to 1 Si; Cl to 1 Ni"}}, "at_the_top": {"bonds_to_the_slab_Å": {"Si2–Si(s)": [2.32, 2.52], "H3–Si(s)": [1.55]}, "own_bonds_Å": {"Cl1–Si2": 2.08, "Si2–Cl4": 2.11}, "bader_charge_e": -0.78, "bader_charges_e": {"Cl1": -0.72, "Si2": 1.23, "H3": -0.6, "Cl4": -0.7}, "work_function_eV": {"clean": 5.01, "with_it": 5.03}, "largest_move_of_a_slab_atom_Å": 0.17, "wavenumbers_cm-1": "292i 39 63 81 97 138 204 264 424 479 501 1838", "structure_Å": "Cl1 0.00 0.00 3.26; Si2 1.08 0.77 1.66; H3 1.43 -1.35 1.37; Cl4 2.82 1.57 2.54; Si(s) 2.05 -0.89 0.03; Si(s) -0.19 1.85 0.06"}}, "run_times": ["a search for a fragment's poses with the learned potential PET-MAD (84 atoms): 667 s on 16 vCPUs (Intel Xeon).", "a search for a step's saddles with the learned potential PET-MAD (84 atoms): 751 s on 16 vCPUs (Intel Xeon).", "rev-vdW-DF2 search for a saddle and its ends in our DFT code, with the learned potential PET-MAD choosing the steps, 2 runs (84 atoms): 673 to 1,689 s each on 16 vCPUs (Intel Xeon).", "rev-vdW-DF2 relaxation of a slab in our DFT code (80 atoms): 40 s on 16 vCPUs (Intel Xeon).", "rev-vdW-DF2 single point on a slab in our DFT code, with a search for lower electronic states, 3 runs (80 to 84 atoms): 25 to 585 s each on 16 vCPUs (AMD EPYC, Intel Xeon).", "r²SCAN+rVV10 single point on a slab in our DFT code, with a search for lower electronic states, 2 runs (80 to 84 atoms): 243 to 735 s each on 16 vCPUs (Intel Xeon).", "optB88-vdW single point on a slab in our DFT code, with a search for lower electronic states, 2 runs (80 to 84 atoms): 48 to 61 s each on 16 vCPUs (Intel Xeon).", "RPBE single point on a slab in our DFT code, with a search for lower electronic states, 2 runs (80 to 84 atoms): 28 to 41 s each on 16 vCPUs (AMD EPYC).", "searches for saddles and their ends with a learned potential, and not DFT (84 atoms): 23 s on one shared H100.", "rev-vdW-DF2 force constants of an adsorbate by finite differences in our DFT code (84 atoms): 578 s on 16 vCPUs (Intel Xeon)."]}